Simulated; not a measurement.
{"formula": "KCo2Se2", "space_group": "I4/mmm", "property": "shifts of the vibrations at Γ with pressure", "method": {"name": "harmonic modes at Γ, from force constants by displacements in r²SCAN, in cells with 2% less and more volume, with the shape and atoms relaxed, in the same magnetic order", "program": "The DFT code, with our own scripts for the modes and their slopes", "known_error": "We haven't tested a magnet's slopes against measurement, but in 14 insulators without moments, half of 62 measured slopes, all under 10 cm⁻¹ per GPa, were met within 0.4."}, "notes": ["A Grüneisen parameter is −d ln ν/d ln V, and a slope is that times the frequency over the bulk modulus, both at zero pressure and 0 K.", "In our tests, two codes' Grüneisen parameters differed by up to 0.15 for lines above 170 cm⁻¹, and mostly by up to 0.4 for those from 90 to 150, and none under 90 was compared. For a line near 90 cm⁻¹ that pressure softens fast, they were −5.9 and −4.4.", "Polar modes are taken at their transverse frequencies.", "The magnetic order lowers the symmetry, and so splits some lines. Their means are given.", "The remaining notes are on the crystal's structure and ground state.", "r²SCAN's large moments can open a gap in a chalcogenide or pnictide of Fe, Co or Ni that is really a metal, as FeSe is, though a real gap may also be over twice as wide.", "r²SCAN can choose the wrong magnetic order, or give one to a crystal that really has none.", "r²SCAN puts the magnetic metals Cr, Fe and Co too low in energy beside many of their compounds, so this crystal's energy above the hull may be too high."], "caution": "The crystal's structure or ground state is in some doubt; see the notes after the results.", "values": {"highest_mode_slope_cm-1_per_GPa": 4.6, "highest_mode_gruneisen_parameter": 0.78, "least_gruneisen_parameter_of_modes_from_50_cm-1": 0.71, "modes": [{"frequency_cm-1": 98, "symmetry": "Eu", "allowed_in": "infrared", "gruneisen_parameter": 3.2, "slope_cm-1_per_GPa": 7.8, "kinetic_energy_and_motion": "K 86%"}, {"frequency_cm-1": 108, "symmetry": "Eg", "allowed_in": "Raman", "gruneisen_parameter": 1.6, "slope_cm-1_per_GPa": 4.2, "kinetic_energy_and_motion": "Se 69%, Co 31%"}, {"frequency_cm-1": 113, "symmetry": "A2u", "allowed_in": "infrared", "gruneisen_parameter": 3.1, "slope_cm-1_per_GPa": 8.5, "kinetic_energy_and_motion": "K 88%"}, {"frequency_cm-1": 177, "symmetry": "B1g", "allowed_in": "Raman", "gruneisen_parameter": 0.99, "slope_cm-1_per_GPa": 4.3, "kinetic_energy_and_motion": "Co 100%; stretches Co–Se"}, {"frequency_cm-1": 191, "symmetry": "Eu", "allowed_in": "infrared", "gruneisen_parameter": 1.4, "slope_cm-1_per_GPa": 6.6, "kinetic_energy_and_motion": "Co 53%, Se 46%; stretches Co–Se"}, {"frequency_cm-1": 193, "symmetry": "A1g", "allowed_in": "Raman", "gruneisen_parameter": 0.71, "slope_cm-1_per_GPa": 3.4, "kinetic_energy_and_motion": "Se 100%"}, {"frequency_cm-1": 211, "symmetry": "Eg", "allowed_in": "Raman", "gruneisen_parameter": 1.48, "slope_cm-1_per_GPa": 7.7, "kinetic_energy_and_motion": "Co 69%, Se 31%; stretches Co–Se"}, {"frequency_cm-1": 241, "symmetry": "A2u", "allowed_in": "infrared", "gruneisen_parameter": 0.78, "slope_cm-1_per_GPa": 4.6, "kinetic_energy_and_motion": "Co 57%, Se 43%; stretches Co–Se"}], "bulk_modulus_GPa": 40, "percent_change_of_axes_for_1_percent_of_volume": {"a": 0.26, "c": 0.49}}, "structure": {"cell": {"a": 3.817, "c": 14.336}, "sites": [["K", "2a", 0, 0, 0], ["Co", "4d", 0, 0.5, 0.25], ["Se", "4e", 0, 0, 0.3561]], "relaxed_in": "r²SCAN", "starting_structure": "a calculated one from the Materials Project"}, "ground_state": {"method": "r²SCAN", "program": "dft", "energy_above_hull_meV_per_atom": 45, "magnetic_order": "antiferromagnetic", "kind_of_order_is_decided_in_this_method": false}, "notes_on_the_results": {"notes": ["A separate calculation of its harmonic spectrum, by frozen waves, found no imaginary mode at its own wavevectors.", "The remaining notes are on the crystal's structure and ground state.", "In its magnetic order, a distortion strains the crystal by up to 0.4% and shifts atoms by up to 0.09 Å, which is averaged out in the structure that is given."]}, "run_times": {"this_property": ["r²SCAN relaxation in a fixed cell, 6 runs (20 atoms, 135 k-points, spin-polarised): from 26 s (1 step) to 50 s (4 steps) on 16 vCPUs (AMD EPYC), summing to 3.8 min.", "r²SCAN finite-difference Γ-point phonons with their ground state, 3 runs (20 atoms, 135 k-points, spin-polarised): 10 to 19 min each on 16 vCPUs (AMD EPYC), summing to 41 min.", "Together these used 12 vCPU-hours."]}}